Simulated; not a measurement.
{"formula": "NiCoTe4", "space_group": "P2/m", "property": "Bader charges", "method": {"name": "r²SCAN+rVV10, with Bader's analysis of the density", "program": "our DFT code", "known_error": "In our tests on over 100 crystals, our DFT code's and VASP's mean charges of an element differed by 0.01 e in the median, and by about 0.3 e at most, in perchlorates, where our DFT code's match a calculation with all the electrons."}, "notes": ["A Bader charge is not an oxidation state: in a salt it's usually smaller, and in an alloy it also counts how the atoms share the space.", "Our own script averages the atoms' charges, and gives any maximum of the density on a bond between two like atoms of a non-metal or metalloid to those atoms.", "Electrons between the atoms, as in an electride, count as an atom's unless the density has a maximum there.", "The values leave out spin–orbit coupling."], "caution": "The crystal's structure or ground state is in some doubt; see the notes after the results.", "structure": {"cell": {"a": 5.396, "b": 3.811, "c": 6.614, "beta": 90.61}, "sites": [["Ni", "1a", 0, 0, 0], ["Co", "1f", 0, 0.5, 0.5], ["Te", "2m", 0.243, 0, 0.3412], ["Te", "2n", 0.2353, 0.5, 0.8316]], "relaxed_in": "r²SCAN+rVV10", "starting_structure": "a calculated one from the Materials Project"}, "values": {"mean_charges_e": {"Ni": 0.05, "Co": 0.11, "Te": -0.04}, "mean_basin_volumes_Å3": {"Ni": 12.6, "Co": 12.1, "Te": 27.8}}, "ground_state": {"method": "r²SCAN+rVV10", "program": "our DFT code", "energy_above_hull_meV_per_atom": 0, "magnetic_order": "none"}, "notes_on_the_results": {"notes": ["The remaining notes are on the crystal's structure and ground state.", "Only estimates put some other structures of this formula higher, so one may still be lower. They rest partly on a stored DFT result in our DFT code's r²SCAN, shifted by a fit to the scale of our DFT code's r²SCAN+rVV10, and partly on a structure that a learned potential relaxed, and DFT didn't."]}, "run_times": {"this_property": ["Our DFT code, r²SCAN+rVV10 single point with Bader charges (6 atoms, 648 k-points): 12 s on 16 vCPUs (AMD EPYC)."]}}